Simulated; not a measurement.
{"formula": "Rb4Y3NpS8", "space_group": "R-3m", "property": "band gap", "method": {"name": "HSE06, without phonons or spin–orbit coupling", "program": "dft", "known_error": "We have no test on such magnets, and in our tests on four magnetic dioxides of actinides HSE06 missed the measured gap by 0.3 eV on average."}, "notes": ["Whether the gap is direct is left open, since the calculated cell is nearly 4 copies of a smaller one, whose bands it folds together.", "Spin–orbit coupling, which is left out, splits a partly filled f shell, and may change this gap markedly.", "The remaining notes are on the crystal's structure and ground state.", "A partly filled 5f shell has several states in r²SCAN, and a calculation can end in one that is up to 0.1 eV per atom above the lowest, with another gap and another ranking of the magnetic orders.", "The ground state's moments on neptunium are the spins alone, without the orbital moments that spin–orbit coupling brings. The real moments on neptunium, and their order, may be quite different, or they may vanish.", "r²SCAN puts the filled 5f levels of neptunium too high and the empty ones too low, so the real gap may be much wider than r²SCAN's.", "r²SCAN+rVV10 can choose the wrong magnetic order, or give one to a crystal that really has none."], "caution": "Some of these results are doubtful; see the notes after them.", "structure": {"cell": {"a": 8.16, "c": 22.809}, "sites": [["Rb", "3a", 0, 0, 0], ["Rb", "9e", 0.5, 0, 0], ["Y", "9d", 0.5, 0, 0.5], ["Np", "3b", 0, 0, 0.5], ["S", "6c", 0, 0, 0.2312], ["S", "18h", 0.1637, 0.8363, 0.1018]], "relaxed_in": "r²SCAN+rVV10", "starting_structure": "a calculated one from the Alexandria database"}, "values": {"band_gap_eV": 1.86, "gap_type": null, "least_direct_gap_eV": null, "band_gap_with_spin_orbit_eV": null}, "ground_state": {"method": "r²SCAN+rVV10", "program": "dft", "energy_above_hull_meV_per_atom": 2, "band_gap_eV": 0.91, "band_gap_with_spin_orbit_eV": 0.67, "magnetic_order": "ferromagnetic", "kind_of_order_is_decided_in_this_method": false}, "notes_on_the_results": {"notes": ["HSE06's state is the lower of two that were found with the d or f orbitals filled differently, by 51 meV per atom.", "HSE06 with spin–orbit coupling isn't set up here for magnets. The change that the coupling makes in r²SCAN+rVV10 would leave a gap of 1.62 eV, but what it does to this partly filled shell there needn't hold in HSE06.", "The remaining notes are on the crystal's structure and ground state.", "The magnetic order is undecided, since the lowest states are too close to rank with confidence.", "The gap depends on the order: in r²SCAN+rVV10 and on the same k-points, another state, with opposed spins and no net moment, has a gap that is 0.09 eV wider.", "A run with spin–orbit coupling can settle in several states, so it was started both afresh and from the saved density of a run without the coupling. The start from the density gives the values with the coupling, since it ended 55 meV per Np atom below the fresh start, which had a gap of 0.69 eV. These starts can't rule out a still lower state. Each run that read the density was on the DFT code, and its time includes a repeat of the run that saved it."]}, "run_times": {"this_property": ["HSE06 single point with band energies, 2 runs (16 atoms, 16 k-points, bands at 2 k-points, spin-polarised): 92 s to 2.4 min each on 16 vCPUs.", "PBEsol+U single point, 3 runs (16 atoms, 9 k-points, spin-polarised): 8 s to 2.2 min each on 4 vCPUs (Intel Xeon), summing to 3.1 min.", "PBEsol+U search for the lowest filling of the orbitals (16 atoms, 9 k-points, spin-polarised, light settings): 21 s on 4 vCPUs (Intel Xeon).", "Together these used 77 vCPU-minutes."]}}